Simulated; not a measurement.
{"formula": "MnI2", "space_group": "P-3m1", "property": "a calculation that gave no result", "of": "relaxed structure and ground state", "method": {"name": "OFR2", "program": "VASP 6.6.1", "in_general": "The crystal is relaxed with density functional theory in VASP, a plane-wave PAW code, using OFR2, a meta-GGA functional that takes the density's Laplacian in place of the orbitals' kinetic energy, with spin. DFT starts from a learned potential's guess (PET-MAD or PET-OMat) where that lies near the starting structure, and from the starting structure too where the guess goes far. A few collinear magnetic orders are tried wherever a moment survives, and the relaxation keeps the starting symmetry unless such an order lowers it. All this is at 0 K, for perfectly ordered crystals, without zero-point energy, spin–orbit coupling, a Hubbard U or long-range dispersion forces. VASP gives the energies, forces and stresses, and our own optimiser moves the atoms and the cell, with the stress corrected for the finite cutoff. In our tests 14 of 17 magnets with up to four atoms gave a result, for 4 to 38 core-hours each, and most larger ones hadn't after three hours on 16 CPUs. Its stress missed its energy's slope by enough to move the volumes of elemental H, Mn and Fe by 4 to 5%, and its forces on Zr were noisy by up to 0.08 eV/Å. Two elements that it doesn't take here converged in it to energies that seem too low by over 0.1 eV per atom, and a compound could do the same."}, "notes": ["Its times may leave out other runs that it had begun."], "structure": {"relaxed_in": null, "starting_structure": "a calculated one from the Materials Project", "before_relaxation": {"space_group": "P-3m1", "cell": {"a": 4.169, "c": 7.146}, "sites": [["Mn", "1a", 0, 0, 0], ["I", "2d", "1/3", "2/3", 0.2309]]}}, "notes_on_the_results": {"notes": ["The electrons did not reach self-consistency."]}, "run_times": {"this_calculation": ["VASP, OFR2 single point (3 atoms, 75 k-points, spin-polarised, light settings): 5.2 min on 4 vCPUs (Intel Xeon).", "The learned potential PET-OMat, finite-difference Hessian to precondition DFT's relaxation (3 atoms): 9 s on 4 vCPUs (AMD EPYC).", "VASP, OFR2 relaxation, with its SCF unconverged, 2 runs (3 atoms, 75 k-points, spin-polarised): 18 min each on 16 vCPUs (AMD EPYC).", "VASP, check of an input that wasn't run, unfinished: 2 s on 16 vCPUs (AMD EPYC).", "Together these used 10 vCPU-hours."]}}